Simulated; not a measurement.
{"formula": "Ra(XeF2)5(AsF6)2", "space_group": "Fmmm", "property": "electric field gradients and quadrupole couplings", "method": {"name": "r²SCAN", "program": "dft", "known_error": "In our tests on 74 crystals, 83 quadrupole couplings of various elements lay typically 10% from the measured ones, and within 25% four times in five, though small ones can be far off."}, "notes": ["The gradients are for atoms at rest. Vzz is the tensor's principal value of largest size. A coupling is the size of eQVzz/h, for the isotope's tabulated quadrupole moment Q (Stone, IAEA, INDC(NDS)-0833, 2021). A site's number counts its element's sites in the structure's order.", "Spin–orbit coupling is left out, which can move the gradients at and beside Xe. In our tests it moved some heavy elements' by next to nothing, and Bi's in Bi₂Se₃ by over half.", "We haven't compared a gradient at Ra with measurement, so the known error doesn't cover it.", "The remaining notes are on the crystal's structure and ground state.", "Nearly all the compounds of Ra from which the hull is built are copies of like elements' compounds, so a missing competing phase is likelier than usual.", "The gap of a halide in r²SCAN is typically 25 to 35% too narrow, by our tests."], "structure": {"cell": {"a": 11.953, "b": 13.708, "c": 13.898}, "sites": [["Ra", "4a", 0, 0, 0], ["As", "8e", 0.25, 0.25, 0], ["Xe", "4b", 0, 0, 0.5], ["Xe", "8c", 0, 0.25, 0.25], ["Xe", "8d", 0.25, 0, 0.25], ["F", "8i", 0, 0, 0.3554], ["F", "16m", 0, 0.1218, 0.1787], ["F", "16n", 0.1924, 0, 0.1143], ["F", "16o", 0.1305, 0.1759, 0], ["F", "32p", 0.1895, 0.1779, 0.4115]], "relaxed_in": "r²SCAN", "starting_structure": "a guess, made by putting other elements into another crystal's structure, with its cell estimated from like compounds, by learned potentials and a fit to DFT's volumes"}, "values": {"sites": {"Ra": {"Vzz_1e21_V_per_m2": -10.4, "asymmetry": 0.55}, "As": {"Vzz_1e21_V_per_m2": 2.81, "asymmetry": 0.06, "Vzz_axis": "towards a neighbouring F", "isotope": "75As", "quadrupole_coupling_size_MHz": 21.1, "highest_NQR_line_MHz": 10.6}, "Xe1": {"Vzz_1e21_V_per_m2": 241, "asymmetry": 0.0, "isotope": "131Xe", "quadrupole_coupling_size_MHz": 663, "highest_NQR_line_MHz": 332}, "Xe2": {"Vzz_1e21_V_per_m2": 249, "asymmetry": 0.02, "isotope": "131Xe", "quadrupole_coupling_size_MHz": 686, "highest_NQR_line_MHz": 343}, "Xe3": {"Vzz_1e21_V_per_m2": 249, "asymmetry": 0.03, "isotope": "131Xe", "quadrupole_coupling_size_MHz": 686, "highest_NQR_line_MHz": 343}, "F1": {"Vzz_1e21_V_per_m2": 23.4, "asymmetry": 0.01}, "F2": {"Vzz_1e21_V_per_m2": 24.1, "asymmetry": 0.02}, "F3": {"Vzz_1e21_V_per_m2": 23.9, "asymmetry": 0.06}, "F4": {"Vzz_1e21_V_per_m2": 19.5, "asymmetry": 0.01}, "F5": {"Vzz_1e21_V_per_m2": 20.0, "asymmetry": 0.02}}}, "ground_state": {"method": "r²SCAN", "program": "dft", "energy_above_hull_meV_per_atom": 0, "magnetic_order": "none"}, "notes_on_the_results": {"notes": ["Among the atoms of As, Vzz lies along 2 different directions.", "By Löwdin's projections, As's p orbital along the axis of Vzz holds 0.56 electrons, and the two across it 0.56 each on average. These counts move charge from anions to cations, so they compare only between sites with like neighbours, and to about 0.03 electron. In our tests an imbalance of under 0.2 electron followed the gradient poorly."]}, "run_times": {"this_property": ["r²SCAN single point with electric field gradients (30 atoms, 4×4×4 k-mesh): 21 s on 16 vCPUs (Intel Xeon).", "r²SCAN single point (30 atoms, 4×4×4 k-mesh): 29 s on 16 vCPUs (Intel Xeon).", "Together these used 13 vCPU-minutes."]}}